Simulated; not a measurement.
{"step": "AlHCl2* → AlHCl* + Cl*", "face": "Ni₂Al₃(10-11)", "about": "Part of a network of reactions for the thermal atomic layer deposition of Ni2Al3 on itself. The slab was cut from the crystal at rev-vdW-DF2's lattice (a = 4.023, c = 4.895 Å), and is 8.5 Å thick, with its lowest 56% of atoms held and Al outermost. In rev-vdW-DF2 it had the lowest surface energy of 27 endings of 9 low-index faces that aren't polar, each in its smallest cell, at chemical potentials midway between those of the film's equilibria with its two neighbouring solids. In rev-vdW-DF2's tests of this slab with Cl, CO and an adatom, a finer k-mesh than the energies' moved an energy of adsorption by up to 0.01 eV (0.9%), a wider cell (where the site was the same) by 0.01 eV (0.9%), and more held layers by 0.04 eV (2.9%), where the percentages are of those energies' mean size.", "method": "Plane-wave PAW DFT in our DFT code. rev-vdW-DF2 made the structures and vibrations, from starts that learned potentials proposed, and r²SCAN+rVV10, optB88-vdW and RPBE are single points on those structures. optB88-vdW is close kin to rev-vdW-DF2, so their agreement shows little, and RPBE has no dispersion, so it binds large fragments too weakly. A star marks what is adsorbed. Each fragment is alone in its cell on a clean face, where a film that grows is crowded and rough. Energies are electronic, with no zero-point energy unless they say so. The slab is Al60Ni30, with its lowest 50 atoms held, in a cell of 1.21 nm² by 25 Å, with a dipole correction. Its k-mesh is 2×2 shifted for structures and 3×3 for energies, which are extrapolated from a Gaussian smearing of 0.2 eV. Each energy had a search for lower electronic states. rev-vdW-DF2's also tested for a magnet, and the other methods have spin only where it found one. Wavenumbers are with the slab held still, so by the reduced mass the stretch of a bond to one of its atoms is too low, by up to about half where that atom is much the lighter. Reactants and products are each at their lowest found, and apart, from runs that aren't among those timed here. Free molecules and solids were relaxed in rev-vdW-DF2 too, in cells and meshes of their own, and each method has one cutoff for them and the slab. Atoms count as bonded within 1.22 times the sum of their covalent radii plus 0.1 Å, and hollows of different stacking aren't told apart.", "search": "The learned potential PET-MAD began 18 scans and 40 guesses with the bonds half made, and refined the lowest, which it also tried at 24 other places. Another learned potential climbed from 32 copies of the lowest tops. DFT tried 4 of the lowest paths, and a lower one may exist. Moves between sites and conformers are taken to be faster than the step. One calculator jumped between all these structures, which is the likely cause of any warning on its trajectory's energy.", "known_errors": ["Against 15 barriers of small molecules on Ru, Rh, Ir and NiAl, derived from measurements (three are those of functionals that match molecular beams, one of them RPBE), the mean absolute error was 0.41 eV (46% of the mean size) in rev-vdW-DF2, 0.50 (55%) in r²SCAN+rVV10, 0.35 (39%) in optB88-vdW and 0.16 (18%) in RPBE. On average rev-vdW-DF2 put the 7 from the gas 0.56 eV (77%) too low, the 5 splittings on the surface 0.29 eV (31%) too low and the 3 recombinations 0.28 eV (22%) too high. In rev-vdW-DF2, 29 differences between them of over 0.2 eV (0.87 on average) were 58% off, and 86% had the right sign. So rev-vdW-DF2 missed our pass mark (0.2 eV and 25%, with differences under 50% off and 85% right in sign). RPBE met it. Trends between faces are barely tested. No measured case had a halogen, a precursor or a large ligand, or was on Mo or a silicide.", "In all 26 whole reactions that were checked against tabulated enthalpies (of metal halides, carbonyls and RuO₄), all four methods put the way from the gaseous precursor to the film too far uphill, by a mean 1.6 to 1.9 eV a molecule (47% to 57% of the mean size). Their spread doesn't show this error, and how it's shared among the steps is unknown.", "A random 162 steps were searched again on PET-MAD alone, about three times as hard and from another seed. In rev-vdW-DF2 its top was over 0.1 eV lower (about 14% of a typical barrier) in 24, and that much higher in 11. Only 10 of the lower ones were converged saddles that lead to the products, and those were at most 0.5 eV lower.", "As a test of the program alone, VASP made r²SCAN+rVV10 single points on the same structures for 1099 steps of smaller fragments without spin. Its barriers differed from our DFT code's by a mean 0.004 eV (0.6% of their mean size), and by at most 0.03."], "outcome": "The top is a saddle that was converged on DFT's forces, with a negative curvature along its mode. DFT relaxations from its two sides gave the structures before and after it. Those could stop at 0.05 eV/Å, so either may be a shelf and no true minimum.", "top_above_the_reactants_eV": {"rev-vdW-DF2": 0.43, "r²SCAN+rVV10": 0.34, "optB88-vdW": 0.48, "RPBE": 0.31, "range": "0.17 eV, 44% of their mean size (0.14 eV without RPBE)"}, "top_above_the_free_molecule_eV": {"rev-vdW-DF2": -1.96, "r²SCAN+rVV10": -2.17, "optB88-vdW": -1.98, "RPBE": -1.39, "range": "0.78 eV, 42% of their mean size (0.21 eV without RPBE)", "signs": "agree"}, "reaction_energy_eV": {"rev-vdW-DF2": -0.06, "r²SCAN+rVV10": -0.12, "optB88-vdW": 0.0, "RPBE": -0.31, "range": "0.31 eV, 253% of their mean size (0.12 eV without RPBE)", "signs": "too near zero to tell"}, "rates": {"about": "By transition-state theory, at kT/h over the highest in free energy of the top and the two sides, with no tunnelling, diffusion or count of equivalent paths. Where two fragments meet, a constant is per site, and is to be multiplied by both coverages. The adsorbate's atoms vibrate harmonically on a rigid slab, with imaginary modes and those under 50 cm⁻¹ raised to that, which understates the entropy of what is loosely bound.", "°C": [200, 300, 400], "forward": {"rev-vdW-DF2_zero_point_change_to_the_top_eV": 0.0, "rev-vdW-DF2_prefactor_over_the_top_at_300_°C_per_s": "4.2e+12", "log10_rate_constant_per_s": {"rev-vdW-DF2": [8.0, 8.8, 9.3], "r²SCAN+rVV10": [9.0, 9.6, 10.1], "optB88-vdW": [7.4, 8.3, 9.0], "RPBE": [9.3, 9.9, 10.3], "range": [1.9, 1.6, 1.3], "range_without_RPBE": [1.6, 1.3, 1.1]}}, "backward": {"rev-vdW-DF2_zero_point_change_to_the_top_eV": 0.01, "rev-vdW-DF2_prefactor_over_the_top_at_300_°C_per_s": "1.1e+12", "log10_rate_constant_per_s": {"rev-vdW-DF2": [6.7, 7.6, 8.3], "r²SCAN+rVV10": [7.1, 7.9, 8.5], "optB88-vdW": [6.8, 7.7, 8.3], "RPBE": [5.4, 6.6, 7.4], "range": [1.7, 1.3, 1.1], "range_without_RPBE": [0.4, 0.3, 0.2]}}, "from_the_gas": {"about": "Of an ideal gas that is trapped at every collision, and then either leaves or takes this step, on 15 sites a nm².", "collisions_per_site_and_s_at_10_Pa": [8100.0, 7400.0, 6800.0], "log10_chance_per_collision": {"rev-vdW-DF2": [0.0, 0.0, 0.0], "r²SCAN+rVV10": [0.0, 0.0, 0.0], "optB88-vdW": [0.0, 0.0, 0.0], "RPBE": [0.0, 0.0, 0.0], "range": [0.0, 0.0, 0.0], "range_without_RPBE": [0.0, 0.0, 0.0]}}}, "in_rev-vdW-DF2": {"apart": {"AlHCl2*": "Al to 1 Al; Cl to 1 Al (×2)", "AlHCl*": "Al to 4 Al; H to 1 Al", "Cl*": "Cl to 2 Al"}, "along_the_path": {"before": {"eV_against_the_top_on_the_structures_mesh": -0.05, "parting_Al1–Cl2_Å": 2.6, "bonded": "Al to 4 Al; Cl to 1 Al; H to 1 Al"}, "top": {"eV_against_the_top_on_the_structures_mesh": 0.0, "parting_Al1–Cl2_Å": 3.14, "bonded": "Al to 4 Al; Cl to 1 Al; H to 1 Al"}, "after": {"eV_against_the_top_on_the_structures_mesh": -0.08, "parting_Al1–Cl2_Å": 3.54, "bonded": "Al to 4 Al; Cl to 2 Al; H to 1 Al"}}, "at_the_top": {"bonds_to_the_slab_Å": {"Al1–Al(s)": [2.63, 2.66, 2.74, 2.87], "Cl2–Al(s)": [2.27], "H4–Al(s)": [1.69]}, "own_bonds_Å": {"Al1–Cl3": 2.12, "Al1–H4": 1.81}, "bader_charge_e": -1.5, "bader_charges_e": {"Al1": 0.99, "Cl2": -0.83, "Cl3": -0.8, "H4": -0.86}, "work_function_eV": {"clean": 3.87, "with_it": 4.75}, "largest_move_of_a_slab_atom_Å": 0.36, "wavenumbers_cm-1": "44i 40 69 95 130 161 187 254 506 521 1077 1468", "structure_Å": "Al1 0.00 0.00 1.96; Cl2 1.28 2.86 2.21; Cl3 0.15 -0.05 4.07; H4 -0.87 -1.57 1.76; Al(s) -1.50 1.14 0.07; Al(s) 1.82 -0.83 0.09; Al(s) 1.20 1.88 0.16; Al(s) -0.86 -1.61 0.07"}}, "notes": ["No barrier was sought between the gas and its adsorbed state."], "run_times": ["a search for a fragment's poses with the learned potential PET-MAD (94 atoms): 365 s on 16 vCPUs (Intel Xeon).", "a search for a step's saddles with the learned potential PET-MAD (94 atoms): 887 s on 16 vCPUs (Intel Xeon).", "rev-vdW-DF2 search for a saddle and its ends in our DFT code, with the learned potential PET-MAD choosing the steps, 2 runs (94 atoms): 516 to 1,096 s each on 16 vCPUs (Intel Xeon).", "rev-vdW-DF2 relaxation of a slab in our DFT code (90 atoms): 31 s on 16 vCPUs (AMD EPYC).", "rev-vdW-DF2 single point on a slab in our DFT code, with a search for lower electronic states, 3 runs (90 to 94 atoms): 43 to 650 s each on 16 vCPUs (AMD EPYC, Intel Xeon).", "r²SCAN+rVV10 single point on a slab in our DFT code, with a search for lower electronic states, 2 runs (90 to 94 atoms): 135 to 157 s each on 16 vCPUs (AMD EPYC, Intel Xeon).", "optB88-vdW single point on a slab in our DFT code, with a search for lower electronic states, 2 runs (90 to 94 atoms): 32 to 49 s each on 16 vCPUs (AMD EPYC).", "RPBE single point on a slab in our DFT code, with a search for lower electronic states, 2 runs (90 to 94 atoms): 29 to 42 s each on 16 vCPUs (AMD EPYC).", "searches for saddles and their ends with a learned potential, and not DFT (94 atoms): 15 s on one shared H100.", "rev-vdW-DF2 force constants of an adsorbate by finite differences in our DFT code (94 atoms): 241 s on 16 vCPUs (AMD EPYC)."]}